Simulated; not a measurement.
{"formula": "K6RhF12", "space_group": "P-1", "property": "electric field gradients and quadrupole couplings", "method": {"name": "r²SCAN", "program": "dft", "known_error": "In our tests on 74 crystals, none a known magnet or with a U, 83 quadrupole couplings lay typically 10% from the measured ones, but small ones can be far off, and in four salts with nearly degenerate d orbitals Fe's Mössbauer splittings were mostly 1.6 to 3 times too large."}, "notes": ["The gradients are for atoms at rest. Vzz is the tensor's principal value of largest size. A coupling is the size of eQVzz/h, for the isotope's tabulated quadrupole moment Q (Stone, IAEA, INDC(NDS)-0833, 2021). A site's number counts its element's sites in the structure's order.", "The gradients are those of the magnetic state, whose order, uneven filling of the orbitals or slight distortion can give a site a gradient or an asymmetry that the structure's symmetry forbids. Where it makes a site's atoms differ, the largest is given. An NQR line leaves out the hyperfine field of that order, which would split it.", "The remaining notes are on the crystal's structure and ground state.", "r²SCAN can choose the wrong magnetic order, or give one to a crystal that really has none."], "caution": "The crystal's structure or ground state is in some doubt; see the notes after the results.", "structure": {"cell": {"a": 7.182, "b": 7.206, "c": 7.213, "alpha": 101.11, "beta": 93.07, "gamma": 105.15}, "sites": [["K", "2i", 0.1198, 0.536, 0.2776], ["K", "2i", 0.2694, 0.1714, 0.6415], ["K", "2i", 0.4724, 0.7472, 0.8072], ["Rh", "1a", 0, 0, 0], ["F", "2i", 0.041, 0.2508, 0.9362], ["F", "2i", 0.1125, 0.1234, 0.2539], ["F", "2i", 0.2079, 0.4839, 0.5994], ["F", "2i", 0.2564, 0.9872, 0.9299], ["F", "2i", 0.4021, 0.8702, 0.4864], ["F", "2i", 0.446, 0.5724, 0.1036]], "relaxed_in": "r²SCAN", "starting_structure": "a calculated one from the Alexandria database"}, "values": {"sites": {"K1": {"Vzz_1e21_V_per_m2": 2.67, "asymmetry": 0.55, "Vzz_axis": "at 88° to its shortest bond (to F)", "isotope": "39K", "quadrupole_coupling_size_MHz": 3.89, "highest_NQR_line_MHz": 2.04}, "K2": {"Vzz_1e21_V_per_m2": -3.35, "asymmetry": 0.56, "Vzz_axis": "towards a neighbouring F", "isotope": "39K", "quadrupole_coupling_size_MHz": 4.89, "highest_NQR_line_MHz": 2.57}, "K3": {"Vzz_1e21_V_per_m2": 2.88, "asymmetry": 0.78, "Vzz_axis": "at 88° to its shortest bond (to F)", "isotope": "39K", "quadrupole_coupling_size_MHz": 4.2, "highest_NQR_line_MHz": 2.3}, "Rh": {"Vzz_1e21_V_per_m2": -25.4, "asymmetry": 0.07}, "F1": {"Vzz_1e21_V_per_m2": 15.9, "asymmetry": 0.46}, "F2": {"Vzz_1e21_V_per_m2": 15.8, "asymmetry": 0.43}, "F3": {"Vzz_1e21_V_per_m2": -1.07, "asymmetry": 0.78}, "F4": {"Vzz_1e21_V_per_m2": 17.7, "asymmetry": 0.02}, "F5": {"Vzz_1e21_V_per_m2": 24.5, "asymmetry": 0.02}, "F6": {"Vzz_1e21_V_per_m2": 25.5, "asymmetry": 0.04}}}, "ground_state": {"method": "r²SCAN", "program": "dft", "energy_above_hull_meV_per_atom": 37, "magnetic_order": "ferromagnetic", "kind_of_order_is_decided_in_this_method": false}, "notes_on_the_results": {"notes": ["The remaining notes are on the crystal's structure and ground state.", "The crystal's relaxation moved far from the starting structure.", "The crystal's relaxation began in space group R-3 with 19 atoms in the primitive cell, and didn't keep that symmetry.", "The magnetic order is undecided, since the lowest states are too close to rank with confidence.", "Without a U, the gap in r²SCAN of a compound with moments on an open d shell can be several times too narrow.", "The ground state leaves out spin–orbit coupling, which is strong on Rh, and can change or remove the moments, and with them the order and any gap."]}, "run_times": {"this_property": ["r²SCAN single point with electric field gradients (19 atoms, 120 k-points, spin-polarised): 91 s on 16 vCPUs (Intel Xeon)."]}}